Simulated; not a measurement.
{"subject": "InAs with Mn on 3.12% of the In sites (5.6×10²⁰ cm⁻³)", "series": ["Dopants on 3.12% of the In sites of InAs (5.6×10²⁰ cm⁻³)", "Mn on In in InAs"], "host": {"name": "InAs", "space_group": "F-43m", "conventional_vectors_ang": {"a": [6.082, 0.0, 0.0], "b": [0.0, 6.082, 0.0], "c": [0.0, 0.0, 6.082]}, "about": "Its lattice was relaxed beforehand in our DFT code, with r²SCAN+rVV10.", "conduction_edge_at": "Γ", "valence_edge_at": "Γ"}, "cell": {"about": "One neutral dopant in a periodic cell with the undoped lattice, so the dopants form an ordered array, all of them substitutional, with no pairs, clusters or compensating defects. It doesn't show whether so much can be dissolved, or how much of it would be active in a real sample. In particular, one neutral dopant can't form a negative DX centre by taking another's electron.", "formula": "In31As32Mn", "nearest_dopants_apart_ang": 12.2, "vectors_ang": [[12.165, 0.0, 0.0], [0.0, 12.165, 0.0], [0.0, 0.0, 12.165]]}, "structure": {"method": "r²SCAN in VASP 6.6.1 (our patched build), on a k-mesh of 3×3×3, through Γ, with our own optimiser. PBEsol first relaxed 7 starts with no symmetry in a cell of 64 atoms: the dopant on its site, with its neighbours moved out or in, with a bond broken in either of two ways, and shaken. r²SCAN then relaxed the lowest few there, each with the symmetry that it nearly had, and the best once more with no symmetry and a bond stretched. That search was repeated in a cell of 32 atoms, where free electrons cost more, and its best form, if new, was tried too. A form with less symmetry is taken only if it's lower by about 0.03 eV. In r²SCAN, a dopant whose valence differs from the replaced atom's began with a moment, and unless one is given lost it, or was lower without it. A hybrid's own relaxation, which wasn't run, might trap a carrier that this leaves free.", "known_error": "The search can miss a lower form for a dopant with two or more spare electrons. ", "site": "In site, beside 4 As", "point_group": "-43m", "keeps_the_site's_symmetry": true, "dopant's_move_ang": 0.0, "bonds_ang": ["As 2.515", "As 2.515", "As 2.515", "As 2.515"], "moment_bohr_magnetons": 4.09, "the_replaced_atom's_bonds_ang": ["As 2.634", "As 2.634", "As 2.634", "As 2.634"], "atoms_near_the_dopant_ang": ["Mn 0.000 0.000 0.000", "As 1.452 1.452 1.452", "As 1.452 -1.452 -1.452", "As -1.452 1.452 -1.452", "As -1.452 -1.452 1.452"]}, "lattice_strain": {"method": "r²SCAN in VASP 6.6.1 (our patched build): the doped cell's stress, less the undoped cell's and corrected for the plane waves' cutoff and the forces left on its atoms, over the host's stiffness. This is the strain that would free the cell, to first order, averaged over the dopant's orientations. It includes the free carriers' own effect. The bands below are at the undoped lattice, and the gap's further change is the undoped host's under this strain, in r²SCAN.", "known_error": "Against measured lattices, for 17 dopants in Si, Ge, diamond, GaAs, GaSb and two oxides, the median error in the strain over the dopants' density was 0.25 Å³, or 9%, with every sign right, which passed our check. In those oxides, Nb's in SrTiO₃ was 1% too large, and Sn's in In₂O₃ 37% too small. It has no layered host.", "mean_linear_strain_percent": -0.182, "linear_strain_over_the_dopants'_density_ang3": -3.27, "gap's_further_change_eV": 0.03}, "bands": {"method": "Each method is a self-consistent run in VASP 6.6.1 (our patched build) on the structure above, with a Gaussian smearing of 0.08 eV and no spin–orbit coupling. Our own script unfolds its orbitals by projecting them on the host's Bloch states. A doped cell's band edge is where most of the weight of the host's edge state has gone, so the dopant's own states may lie in the gap beyond it. Where the dopant splits degenerate states, an edge or valley is the mean of those that fold onto one k-point of the cell. Changes are from the same cell with no dopant, and an edge's own shift is against the mean potential at the cores of the host's atoms beyond the dopant's neighbours. A share on an atom is that of the weight within all the atoms' spheres. Carriers count as free where over half of their orbital (or 35%, if that gives a whole number of them) lies on the host's few states nearest the edge, or nearly all on its nearest dozen, and the edge itself holds some. Two filled orbitals that share one such state evenly count as one. The plane waves reach 430 eV, with the PAW files As_GW, In_d_GW and Mn_pv. The undoped host's Fermi surface for that many carriers comes from fine k-meshes of its primitive cell, in the same method, at 0 K, and gives the rigid bands' values. The unfolded band's shift and slope at 4 pairs of k-points then give the values with the dopant, and those with the same carriers in a uniform background in its place. Those points lie away from the array's Bragg planes, on HSE06's surface for the nearest of 0.5, 1, 2 or 3 carriers in the cell. An ordered array also slows an orbital just by mixing in the host's states that it folds nearby, as a random alloy wouldn't. So the slope is divided by that which the same mixture of up to 14 of the nearest would have in the rigid bands. The Fermi level and the edges keep the array's repulsion between those states, except among nearly level ones, whose mean is taken. The optical mass is ne²/ε₀ωp², with ωp unscreened, so a measured plasma edge lies lower by about √ε∞. It has no enhancement by phonons. None of these functionals has the carriers' dynamical screening, which narrows a real doped crystal's gap, and only the hybrid has part of their exchange. The absorption edge is the lowest vertical transition that the carriers don't block, whether or not it's allowed, with no excitons or band tails. The band that holds no carriers is taken to shift as its edge does. The array folds host states near the valence edge onto each other, and the dopant's self-consistent potential mixes them. The scattering potential is the root-mean-square matrix element between those that first become nearly level, about 0.24 eV from the edge and 0.52 Å⁻¹ apart, times the cell's volume. Where a second band is nearly level at the same wavevector, the mean includes the element with it too, which may be zero by symmetry. In the Born approximation the rate of scattering between them goes as its square. It isn't a mobility, and says nothing of scattering between other states. It's left out where the dopant mixes them strongly with further levels. Levels are from the doped cell's valence edge, and their ranges are over the k-points that were run. The dopant's own are the states with over a quarter of their weight on it, within the energies that were looked at.", "known_error": "The masses missed our check against measured plasma energies: for 10 pairs of host and dopant, HSE06's median error was 32%, and the meta-GGAs' 19 to 34%. In HSE06, Mo in In₂O₃ got no mass, and counts as a miss. P in Ge was within 1%, Sn in In₂O₃ about 10% too light, C in GaAs 45% too heavy, and Nb in SrTiO₃ 65% too light. Two labs' masses for Al in ZnO themselves differ by a factor of 1.8. The rise of the absorption edge, or of the Fermi level over the valence edge, missed our check: for 10 donors in oxides and GaN, HSE06's was always above the measured one, by a median of 0.24 eV, or 82%, and the meta-GGAs' by 0.23 to 0.29 eV. It had the right order in 39 of the 41 pairs of one lab's samples that differ by over 0.05 eV. The gap's narrowing by carriers missed our check: for Si in β-Ga₂O₃ and Zn in GaAs, HSE06 gave only about 12% of that inferred from measurements, and the meta-GGAs about 5%. Which of a dopant's carriers are bound, and its own levels, weren't checked against measurements, and one dopant in a cell can't be a mixture of charge states. Mo on 6.25% of In₂O₃'s In sites has no free electrons here in HSE06, though measured Mo-doped films have 2 to 5×10²⁰ cm⁻³. In our tests on F in ZnO and Al in Si, a cutoff of 620 eV with finer grids moved the meta-GGAs' change of gap, Fermi level and mass by at most 1%. For Al in 54 atoms of Si, a finer k-mesh moved HSE06's by 3%, 1% and under 1%. The array's shape matters. For 147 dopants in two shapes of cell, scaled to one concentration, r²SCAN's change of gap differed by a median of 0.012 eV (28% of it), and for one in ten by over 0.04 eV, or more than its own size. Between two shapes of cell, for 120 donors and acceptors in r²SCAN, the dopant's effect on the Fermi level differed by a median of 0.006 eV (2% of its depth), and for one in ten by over 0.04 eV (9%). Its effect on the mass differed by under 4% of the mass for nine in ten. ", "r²SCAN, a meta-GGA": {"k_mesh": "6×6×6, shifted off Γ", "spin": "It was started with a moment, and the array's moments are all parallel. An edge's level is the two spins' mean.", "outcome": "Each dopant gives 1 free hole to the host's valence band, or 5.6×10²⁰ cm⁻³.", "moment_bohr_magnetons": {"cell": 4.06, "in_the_dopant's_sphere": 4.15, "in_its_neighbours'": -0.18}, "gap_change_eV": 0.038, "conduction_edge": {"shift_eV": 0.093, "weight_kept_percent": 97, "on_the_dopant_percent": 0.7, "minority_spin_over_majority_eV": 0.025}, "valence_edge": {"shift_eV": 0.054, "weight_kept_percent": 88, "on_the_dopant_percent": 6.6, "split_in_the_majority_spin_between": [{"shift_eV": -0.526, "weight_percent": 11}, {"shift_eV": 0.175, "weight_percent": 88}], "minority_spin_over_majority_eV": -0.241}, "free_holes": {"with_the_dopant": {"fermi_level_below_the_valence_edge_eV": 0.121, "fermi_level_below_the_conduction_edge_eV": 0.294, "absorption_edge's_rise_eV": 0.173, "optical_mass_in_electron_masses": 0.502, "unscreened_plasma_energy_eV": 1.24}, "undoped_in_a_uniform_background": {"gap_change_eV": 0.01, "fermi_level_below_the_valence_edge_eV": 0.181, "absorption_edge's_rise_eV": 0.364, "optical_mass_in_electron_masses": 0.466, "unscreened_plasma_energy_eV": 1.28}, "undoped_with_rigid_bands": {"fermi_level_below_the_valence_edge_eV": 0.182, "absorption_edge's_rise_eV": 0.354, "optical_mass_in_electron_masses": 0.463, "unscreened_plasma_energy_eV": 1.29, "states_at_the_fermi_level_per_eV_cm3": 4.7e+21}, "rigid_bands'_change_with_spin_orbit_coupling": {"fermi_level's_depth_eV": 0.095, "optical_mass_percent": 25}}, "band_at_the_fermi_surface": {"slope_over_the_undoped_band's": 0.96, "at_each_pair_of_k_points": [0.97, 0.97, 0.95, 0.95], "with_only_the_seven_nearest_put_down_to_the_array": 0.92, "with_the_array's_own_slowing": 0.84, "weight_kept_percent": 83, "on_the_dopant_percent": 7.4, "mostly_in_its_shell": "d", "on_the_replaced_atom_when_undoped_percent": 0.8}, "scattering_potential_for_holes_eV_ang3": 94.0, "dopant's_own_levels": [{"shell": "d", "lies": "in the conduction band", "spin": "minority", "mean_eV": 1.98, "range_eV": [1.73, 2.38], "filled_percent": 0, "on_the_dopant_percent": 45}], "energies_looked_at_eV": [-1.1, 2.6]}, "TASK, a meta-GGA made for band gaps": {"k_mesh": "6×6×6, shifted off Γ", "spin": "It was started with a moment, and the array's moments are all parallel. An edge's level is the two spins' mean.", "outcome": "Each dopant gives 1 free hole to the host's valence band, or 5.6×10²⁰ cm⁻³.", "moment_bohr_magnetons": {"cell": 4.12, "in_the_dopant's_sphere": 4.36, "in_its_neighbours'": -0.25}, "gap_change_eV": 0.044, "conduction_edge": {"shift_eV": 0.099, "weight_kept_percent": 96, "on_the_dopant_percent": 0.6, "minority_spin_over_majority_eV": 0.046}, "valence_edge": {"shift_eV": 0.056, "weight_kept_percent": 91, "on_the_dopant_percent": 5.0, "split_in_the_majority_spin_between": [{"shift_eV": -0.615, "weight_percent": 8}, {"shift_eV": 0.165, "weight_percent": 91}], "minority_spin_over_majority_eV": -0.219}, "free_holes": {"with_the_dopant": {"fermi_level_below_the_valence_edge_eV": 0.143, "fermi_level_below_the_conduction_edge_eV": 0.86, "absorption_edge's_rise_eV": 0.243, "optical_mass_in_electron_masses": 0.481, "unscreened_plasma_energy_eV": 1.26}, "undoped_in_a_uniform_background": {"gap_change_eV": 0.012, "fermi_level_below_the_valence_edge_eV": 0.187, "absorption_edge's_rise_eV": 0.363, "optical_mass_in_electron_masses": 0.454, "unscreened_plasma_energy_eV": 1.3}, "undoped_with_rigid_bands": {"fermi_level_below_the_valence_edge_eV": 0.188, "absorption_edge's_rise_eV": 0.351, "optical_mass_in_electron_masses": 0.451, "unscreened_plasma_energy_eV": 1.3, "states_at_the_fermi_level_per_eV_cm3": 4.5e+21}}, "band_at_the_fermi_surface": {"slope_over_the_undoped_band's": 0.96, "at_each_pair_of_k_points": [0.97, 0.97, 0.95, 0.95], "with_only_the_seven_nearest_put_down_to_the_array": 0.93, "with_the_array's_own_slowing": 0.88, "weight_kept_percent": 87, "on_the_dopant_percent": 5.8, "mostly_in_its_shell": "d", "on_the_replaced_atom_when_undoped_percent": 0.8}, "scattering_potential_for_holes_eV_ang3": 83.0, "dopant's_own_levels": [{"shell": "d", "lies": "in the conduction band", "spin": "minority", "mean_eV": 2.68, "range_eV": [2.44, 2.99], "filled_percent": 0, "on_the_dopant_percent": 41}], "energies_looked_at_eV": [-1.2, 3.3]}, "LAK, a meta-GGA made for gaps and bonding": {"k_mesh": "6×6×6, shifted off Γ", "spin": "It was started with a moment, and the array's moments are all parallel. An edge's level is the two spins' mean.", "outcome": "Each dopant gives 1 free hole to the host's valence band, or 5.6×10²⁰ cm⁻³.", "moment_bohr_magnetons": {"cell": 4.04, "in_the_dopant's_sphere": 4.16, "in_its_neighbours'": -0.2}, "gap_change_eV": 0.018, "conduction_edge": {"shift_eV": 0.082, "weight_kept_percent": 98, "on_the_dopant_percent": 0.7, "minority_spin_over_majority_eV": 0.016}, "valence_edge": {"shift_eV": 0.064, "weight_kept_percent": 87, "on_the_dopant_percent": 6.7, "split_in_the_majority_spin_between": [{"shift_eV": -0.499, "weight_percent": 12}, {"shift_eV": 0.188, "weight_percent": 87}], "minority_spin_over_majority_eV": -0.247}, "free_holes": {"with_the_dopant": {"fermi_level_below_the_valence_edge_eV": 0.106, "fermi_level_below_the_conduction_edge_eV": 0.717, "absorption_edge's_rise_eV": 0.149, "optical_mass_in_electron_masses": 0.522, "unscreened_plasma_energy_eV": 1.21}, "undoped_in_a_uniform_background": {"gap_change_eV": 0.004, "fermi_level_below_the_valence_edge_eV": 0.175, "absorption_edge's_rise_eV": 0.335, "optical_mass_in_electron_masses": 0.483, "unscreened_plasma_energy_eV": 1.26}, "undoped_with_rigid_bands": {"fermi_level_below_the_valence_edge_eV": 0.176, "absorption_edge's_rise_eV": 0.331, "optical_mass_in_electron_masses": 0.481, "unscreened_plasma_energy_eV": 1.26, "states_at_the_fermi_level_per_eV_cm3": 4.9e+21}}, "band_at_the_fermi_surface": {"slope_over_the_undoped_band's": 0.95, "at_each_pair_of_k_points": [0.96, 0.97, 0.95, 0.95], "with_only_the_seven_nearest_put_down_to_the_array": 0.91, "with_the_array's_own_slowing": 0.84, "weight_kept_percent": 83, "on_the_dopant_percent": 7.8, "mostly_in_its_shell": "d", "on_the_replaced_atom_when_undoped_percent": 0.8}, "scattering_potential_for_holes_eV_ang3": 97.0, "dopant's_own_levels": [{"shell": "d", "lies": "in the conduction band", "spin": "minority", "mean_eV": 2.25, "range_eV": [1.97, 3.07], "filled_percent": 0, "on_the_dopant_percent": 45}], "energies_looked_at_eV": [-1.3, 2.9]}, "no_result": {"HSE06": "It wasn't run in this cell."}}, "run_times": ["PBEsol relaxation of a doped cell in VASP, 7 runs (64 atoms): 292 to 891 s each on 16 vCPUs (AMD EPYC, Intel Xeon).", "r²SCAN relaxation of a doped cell in VASP, 5 runs (32 to 64 atoms): 1,199 to 10,923 s each on 32 vCPUs (AMD EPYC, Intel Xeon).", "PBEsol relaxation of a doped cell in VASP, 7 runs (32 atoms): 189 to 908 s each on 8 vCPUs (AMD EPYC, Intel Xeon).", "r²SCAN relaxation of a doped cell in VASP, 3 runs (32 atoms): 447 to 1,398 s each on 16 vCPUs (AMD EPYC, Intel Xeon).", "r²SCAN stress of the doped cell in VASP (64 atoms): 3,963 s on 32 vCPUs (AMD EPYC).", "r²SCAN stress of the undoped cell in VASP (64 atoms): 1,606 s on 32 vCPUs (AMD EPYC).", "r²SCAN bands of the doped cell in VASP (64 atoms): 2,999 s on 32 vCPUs (AMD EPYC).", "r²SCAN bands of the undoped cell in VASP (64 atoms): 2,190 s on 32 vCPUs (AMD EPYC).", "r²SCAN bands of the undoped cell with carriers in a uniform background in VASP (64 atoms): 1,220 s on 32 vCPUs (AMD EPYC).", "TASK bands of the doped cell in VASP (64 atoms): 6,134 s on 32 vCPUs (Intel Xeon).", "TASK bands of the undoped cell in VASP (64 atoms): 3,173 s on 32 vCPUs (AMD EPYC).", "TASK bands of the undoped cell with carriers in a uniform background in VASP (64 atoms): 1,804 s on 32 vCPUs (AMD EPYC).", "LAK bands of the doped cell in VASP (64 atoms): 3,620 s on 32 vCPUs (AMD EPYC).", "LAK bands of the undoped cell in VASP (64 atoms): 2,743 s on 32 vCPUs (Intel Xeon).", "LAK bands of the undoped cell with carriers in a uniform background in VASP (64 atoms): 2,039 s on 32 vCPUs (AMD EPYC)."]}